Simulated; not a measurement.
{"formula": "Ti4Co5Ga", "space_group": "P4/mmm", "property": "magnetocrystalline anisotropy and orbital moments", "method": {"name": "r²SCAN with spin–orbit coupling, in the projected form, by second variation, summed by tetrahedra", "program": "dft", "known_error": "On 20 ferromagnetic metals in our tests, given their measured structures and orders, it had the measured easy direction for 16 and the anisotropy constant within a factor of two for 10, but another order can reverse its sign. r²SCAN has no unique form for spins that can tilt. On 60 random magnets with small cells, in the DFT code but with smearing, older PAW data and coarser k-meshes, the spin–orbit part in its multicollinear form, which we trust less, differed from the projected form's by a median of 21%, and had the other sign for 6. In the projected form, second variation came within 10% of self-consistent runs for 56 of the 58 of those that had both."}, "notes": ["The anisotropy is for 0 K, and includes the dipolar energy. We haven't tested the orbital moments against measurements.", "An element's sites are numbered as they come in the structure.", "The remaining notes are on the crystal's structure and ground state.", "r²SCAN puts the magnetic metals Cr, Fe and Co too low in energy beside many of their compounds, so one that has been made can seem unstable, most of all where that element is among its competing phases.", "r²SCAN can give a metal moments that are too large, or that the real one lacks, and can choose the wrong order."], "caution": "Some of these results are doubtful; see the notes after them.", "structure": {"cell": {"a": 2.974, "c": 14.688}, "sites": [["Ti", "2g", 0, 0, 0.1025], ["Ti", "2g", 0, 0, 0.3076], ["Co", "1c", 0.5, 0.5, 0], ["Co", "2h", 0.5, 0.5, 0.2039], ["Co", "2h", 0.5, 0.5, 0.4027], ["Ga", "1b", 0, 0, 0.5]], "relaxed_in": "r²SCAN", "starting_structure": "a calculated one from the Alexandria database"}, "values": {"anisotropy_constant_MJ_per_m3": 0.0026, "anisotropy_energy_meV_per_magnetic_atom": 0.0004, "easy_axis": "c", "direction_is_clear_of_the_k_point_error": false, "spin_magnetisation_T": 0.36, "orbital_moments_μB": {"spins along c": {"Ti1": -0.012, "Ti2": -0.01, "Co1": 0.043, "Co2": 0.041, "Co3": 0.035}, "spins along a": {"Ti1": -0.013, "Ti2": -0.01, "Co1": 0.043, "Co2": 0.042, "Co3": 0.029}}}, "ground_state": {"method": "r²SCAN", "program": "dft", "energy_above_hull_meV_per_atom": 57, "magnetic_order": "ferromagnetic"}, "notes_on_the_results": {"notes": ["Spin–orbit coupling is added to the collinear state by second variation. In r²SCAN the spin moments within atomic spheres are Ti1 −0.30, Ti2 −0.26, Co1 1.41, Co2 1.40, Co3 1.04 μB. The magnetic atoms are taken to be those of Co1, Co2 and Co3.", "The easy axis comes out as c. Spins at right angles to it, along a, cost 0.0004 meV per magnetic atom more, so K = 0.0026 MJ/m³, to within about 0.0164 from the k-points and how they are summed. K is too near its error, so which direction is easier isn't settled.", "In meV per magnetic atom, the energy along a less that along c is made of +0.0016 from spin–orbit coupling in second variation with smearing, −0.0011 from removing the smearing and −0.0001 from the dipolar fields between the atoms (without a sample's shape). Half the change in each element's spin–orbit energy is Ti −0.0013, Co +0.0035, Ga −0.0004. That splits what two elements cause together equally between them, and would add up to the first part if second order were exact. The shares leave out what removing the smearing adds, so they are at best a rough guide to which element causes the anisotropy.", "Orbital moments are means over a site's atoms, projected on orthogonalised (Löwdin) atomic orbitals, in second variation, and positive where parallel to the atom's spin.", "The anisotropy field 2|K|/M would be 0.0179 T and the hardness 0.16, but no field, magnetic hardness or energy product is given as a value, since K's sign isn't settled.", "The dipolar part is summed over the spin density of the run without spin–orbit coupling. It leaves out each atom's field on itself, taking an atom to be all the points that lie nearest to it.", "In its projected form, r²SCAN sees the spin density only along the direction that is being tested, so a tilt of the spins away from that direction has no exchange field.", "The finest k-mesh has 4,056 points. The directions' energies are summed on it by tetrahedra, which have no smearing but converge more slowly with the k-mesh. The density, the spin and orbital moments and the elements' shares have a Gaussian smearing of 0.1 eV. The PAW data and the cutoff, of 561 eV, are the defaults of the DFT code."]}, "run_times": {"this_property": ["r²SCAN single point (10 atoms, 507 k-points, spin-polarised): 33 s on 4 vCPUs (Intel Xeon).", "NumPy and SciPy, dipolar sum over the spin density: 6 s on 4 vCPUs (Intel Xeon).", "r²SCAN single point with force-theorem magnetic anisotropy, continued from the converged state (10 atoms, 507 k-points, 4,056-point k-mesh for the non-self-consistent bands, spin-polarised): 4.7 min on 4 vCPUs (Intel Xeon).", "Together these used 21 vCPU-minutes."]}}